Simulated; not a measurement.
{"formula": "CuAl", "space_group": "C2/m", "property": "relaxed structure and formation energy", "method": {"name": "r²SCAN", "program": "dft", "known_error": "On alloys and other crystals with few anions or none in our tests, it missed measured formation enthalpies by 0.05 eV per atom and volumes by 1.5% on average. Its competing phases and elements may have used one too. Put on one zero, their energies agreed within 0.13 meV per atom in nine of ten, but about one magnetic run in fifty ended in another state."}, "notes": ["The hull is built from a list of measured and predicted phases of these elements, in the same method. Most of those were relaxed by a learned potential and then loosely by DFT, which in a few left the potential's cell as it was.", "In our tests the cohesive energies of 22 transition metals missed by 0.4 eV per atom on average, and a compound carries its elements' errors in proportion.", "The states at the Fermi level are averaged over about 0.1 eV.", "A crystal with this formula and space group has been made, but this one began from another, predicted structure, and needn't have the same arrangement of atoms.", "The formation energy is relative to fcc Cu and fcc Al."], "structure": {"cell": {"a": 9.453, "b": 2.748, "c": 4.421, "beta": 114.21}, "sites": [["Cu", "4i", 0.1305, 0, 0.3019], ["Al", "4i", 0.382, 0, 0.1982]], "relaxed_in": "r²SCAN", "before_relaxation": {"source": "a calculated one from the Alexandria database", "space_group": "C2/m", "cell": {"a": 9.743, "b": 2.73, "c": 4.475, "beta": 114.29}, "sites": [["Cu", "4i", 0.1303, 0, 0.2995], ["Al", "4i", 0.3818, 0, 0.2013]]}}, "values": {"formation_energy_eV_per_atom": -0.172, "energy_above_hull_meV_per_atom": 66, "cohesive_energy_eV_per_atom": 3.92, "band_gap_eV": 0.0, "states_at_fermi_level_per_eV_per_atom": 0.23, "unenhanced_sommerfeld_coefficient_mJ_per_K2_per_mol_of_atoms": 0.55, "density_g_per_cm3": 5.74, "volume_Å3_per_atom": 13.09, "magnetic_order": "none", "dimensions_of_bonding": 3, "is_polar": false, "nearest_neighbours_Å": {"Cu–Al": 2.56}, "neighbours": {"Cu": "7 Al at 2.56 to 2.65 Å and 5 Cu (2 at 2.61, 2 at 2.75 and 1 at 2.79 Å) [anticuboctahedron]", "Al": "7 Cu at 2.56 to 2.65 Å and 5 Al (1 at 2.69, 2 at 2.75 and 2 at 2.76 Å) [anticuboctahedron]"}, "lowest_mixture_of_other_formulas": [{"formula": "Cu11Al9", "space_group": "C2/m", "share_of_atoms": 0.769, "formation_energy_eV_per_atom": -0.23, "structure_is_by_analogy": true}, {"formula": "CuAl2", "space_group": "Fm-3m", "share_of_atoms": 0.231, "formation_energy_eV_per_atom": -0.211, "structure_is_from": "the Materials Project"}], "energy_above_that_mixture_meV_per_atom": 54}, "measured": ["Measured on CuAl (body-centered orthorhombic): band gap 0 eV (metallic, no gap).", "Measured on CuAl (body-centered orthorhombic): density 5.13 g/cm³.", "Measured on AlCu (η2, C2/m): formation enthalpy -39.9 kJ/mol."], "notes_on_the_results": {"notes": ["DFT reaches this structure both by itself and after a learned potential has taken the relaxation's first steps. No distortion of lower symmetry was looked for, except any that an order of spins or orbitals brings, so the crystal may be unstable against one.", "The crystal lies 66 meV per atom above another structure of this formula, a measured one (COD 9017528) in space group C2/m too but with its atoms arranged differently. That structure has a formation energy of −0.238 eV per atom and 13.7 Å³ per atom, and is listed with 10 atoms in its primitive cell. On its own mesh of k-points, that structure's gap is zero in r²SCAN.", "No lower state came from starting with parallel spins.", "Its electrons could fill whole bands, but these overlap the next by at least 1.70 eV."]}, "run_times": {"relaxation_and_ground_state": ["The learned potential PET-MAD, first guess at the structure, which DFT may not use (4 atoms): 16 s on 4 vCPUs (AMD EPYC).", "r²SCAN single point, 5 runs (4 atoms): from 9 s (160 k-points, spin-polarised) to 13 s (648 k-points, spin-polarised, light settings) on 4 vCPUs (AMD EPYC), summing to 53 s.", "r²SCAN relaxation, 2 runs (4 atoms): 10 s (800 k-points, 8 steps) and 21 s (4,096 k-points, 7 steps) on 16 vCPUs (AMD EPYC).", "r²SCAN relaxation (4 atoms, 288 k-points, 6 steps): 12 s on 4 vCPUs (AMD EPYC).", "r²SCAN single point with band energies (4 atoms, 800 k-points, bands at 1,074 k-points): 8 s on 16 vCPUs (AMD EPYC).", "Together these used 16 vCPU-minutes."]}}